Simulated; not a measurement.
{"formula": "CaYBi", "space_group": "I4/mmm", "property": "electric field gradients and quadrupole couplings", "method": {"name": "r²SCAN+rVV10", "program": "dft", "known_error": "In our tests on 74 crystals, none a known magnet or with a U, 83 quadrupole couplings lay typically 10% from the measured ones, but small ones can be far off, and in four salts with nearly degenerate d orbitals Fe's Mössbauer splittings were mostly 1.6 to 3 times too large."}, "notes": ["The gradients are for atoms at rest. Vzz is the tensor's principal value of largest size. A coupling is the size of eQVzz/h, for the isotope's tabulated quadrupole moment Q (Stone, IAEA, INDC(NDS)-0833, 2021, and for Bi arXiv:2503.19488). The gradients are calculated with harder PAW data than usual, which can change the gradients at elements other than Bi by about a tenth.", "Spin–orbit coupling is left out, which can move the gradients at and beside Bi. In our tests it moved some heavy elements' by next to nothing, and Bi's in Bi₂Se₃ by over half.", "The gradients are those of the magnetic state, whose order, uneven filling of the orbitals or slight distortion can give a site a gradient or an asymmetry that the structure's symmetry forbids. Where it makes a site's atoms differ, the largest is given. An NQR line leaves out the hyperfine field of that order, which would split it.", "The remaining notes are on the crystal's structure and ground state.", "r²SCAN+rVV10 can give a metal moments that are too large, or that the real one lacks, and can choose the wrong order."], "caution": "Some of these results are doubtful; see the notes after them.", "values": {"sites": {"Ca": {"Vzz_1e21_V_per_m2": -2.02, "asymmetry": 0.0, "isotope": "43Ca", "quadrupole_coupling_size_MHz": 1.99, "highest_NQR_line_MHz": 0.427}, "Y": {"Vzz_1e21_V_per_m2": -5.93, "asymmetry": 0.13}, "Bi": {"Vzz_1e21_V_per_m2": -4.63, "asymmetry": 0.0, "Vzz_axis": "along c (towards a neighbouring Ca)", "isotope": "209Bi", "quadrupole_coupling_size_MHz": 47.2, "highest_NQR_line_MHz": 7.87}}}, "structure": {"cell": {"a": 4.744, "c": 16.9}, "sites": [["Ca", "4e", 0, 0, 0.1729], ["Y", "4c", 0, 0.5, 0], ["Bi", "4e", 0, 0, 0.3646]], "relaxed_in": "r²SCAN+rVV10", "starting_structure": "a guess, made by putting other elements into a structure that a learned potential had relaxed, and scaling its cell"}, "ground_state": {"method": "r²SCAN+rVV10", "program": "dft", "energy_above_hull_meV_per_atom": 25, "magnetic_order": "ferromagnetic", "kind_of_order_is_decided_in_this_method": false}, "notes_on_the_results": {"notes": ["By Löwdin's projections, Bi's p orbital along the axis of Vzz holds 1.37 electrons, and the two across it 1.37 each on average. These counts move charge from anions to cations, so they compare only between sites with like neighbours, and to about 0.03 electron. In our tests an imbalance of under 0.2 electron followed the gradient poorly.", "At Ca and Y, a coarser mesh of k-points may change the gradient by up to a quarter, or by 0.04 × 10²¹ V/m² where it is small.", "The remaining notes are on the crystal's structure and ground state.", "The magnetic order is undecided, since the lowest states are too close to rank with confidence."]}, "run_times": {"this_property": ["r²SCAN+rVV10 single point with electric field gradients, 2 runs (6 atoms, spin-polarised, 800 eV cutoff): 84 s (1,125 k-points) and 4.0 min (2,304 k-points) on 16 vCPUs (AMD EPYC).", "r²SCAN+rVV10 single point (6 atoms, 512 k-points, spin-polarised): 70 s on 4 vCPUs (AMD EPYC).", "Together these used 90 vCPU-minutes."]}}